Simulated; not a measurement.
{"series": "Ti(C2H5)I3* → Ti(C2H4)I3* + H*, on the clean faces of conductors", "what_changes": "the face", "about": "These values are gathered from the members' own records, and the series may have further members that aren't given here. A pair of members is compared in the methods that have both. The methods disagree on it if two put it in opposite orders, each by more than any stated margin, and it's otherwise too close to tell if one is within that margin. Signs are counted likewise. A percentage is null where the mean size is within the margin. Agreement between methods doesn't show that they're right.", "quantities": [{"quantity": "the reaction's energy, in eV", "methods_and_checks": ["Plane-wave PAW DFT. rev-vdW-DF2 made the structures and vibrations, from starts that learned potentials proposed, and r²SCAN+rVV10, optB88-vdW and RPBE are single points on those structures. optB88-vdW is close kin to rev-vdW-DF2, so their agreement shows little, and RPBE has no dispersion, so it binds large fragments too weakly. A star marks what is adsorbed. Each fragment is alone in its cell on a clean face, where a film that grows is crowded and rough. Energies are electronic, with no zero-point energy unless they say so. Against 9 binding energies of H, O and small molecules on Ru, Rh and Ir, derived from measurements, the mean absolute error was 0.33 eV (29% of the mean size) in rev-vdW-DF2, 0.49 (43%) in r²SCAN+rVV10, 0.33 (29%) in optB88-vdW and 0.29 (25%) in RPBE. In rev-vdW-DF2, all of them were too strong. RPBE's error is mostly that of NH₃ and two alkanes, which it binds too weakly or not at all. In rev-vdW-DF2, 7 differences between them of over 0.2 eV (0.61 on average) were 25% off, and 100% had the right sign. So rev-vdW-DF2 missed our pass mark (0.2 eV and 25%, with differences under 50% off and 85% right in sign). Trends between faces are barely tested. No measured case had a halogen, a precursor or a large ligand, or was on Mo or a compound. In all 26 whole reactions that were checked against tabulated enthalpies (of metal halides, carbonyls and RuO₄), all four methods put the way from the gaseous precursor to the film too far uphill, by a mean 1.6 to 1.9 eV a molecule (47% to 57% of the mean size). Their spread doesn't show this error, and how it's shared among the steps is unknown."], "members": [{"member": "Al₃Ti(110)", "note": "Ti(C2H5)I3* has a moment in r²SCAN+rVV10 that differs from rev-vdW-DF2's by over 2 μB, so that energy may include the slab's own magnetism. Ti(C2H4)I3* has a moment in r²SCAN+rVV10 that differs from rev-vdW-DF2's by over 2 μB, so that energy may include the slab's own magnetism.", "rev-vdW-DF2": 0.36, "r²SCAN+rVV10": 0.41, "optB88-vdW": 0.36, "RPBE": 0.52}, {"member": "γ-TiAl(110)", "rev-vdW-DF2": 0.05, "r²SCAN+rVV10": 0.04, "optB88-vdW": 0.06, "RPBE": 0.23}], "agreement": {"margin": 0.05, "all methods but RPBE": {"on_each_member's_sign": {"agree": 1, "disagree": 0, "too_close_to_tell": 1}, "on_each_pair's_order": {"agree": 1, "disagree": 0}}, "all methods": {"on_each_member's_sign": {"agree": 1, "disagree": 0, "too_close_to_tell": 1}, "on_each_pair's_order": {"agree": 1, "disagree": 0}}, "r²SCAN+rVV10 against rev-vdW-DF2": {"on_each_member's_sign": {"agree": 1, "disagree": 0, "too_close_to_tell": 1}, "on_each_pair's_order": {"agree": 1, "disagree": 0}, "mean_difference": 0.02, "mean_absolute_difference_as_percent_of_the_mean_size": 14.6, "mean_absolute_difference_in_changes_between_members_as_percent_of_their_mean_size": 19.4}, "optB88-vdW against rev-vdW-DF2": {"on_each_member's_sign": {"agree": 1, "disagree": 0, "too_close_to_tell": 1}, "on_each_pair's_order": {"agree": 1, "disagree": 0}, "mean_difference": 0.005, "mean_absolute_difference_as_percent_of_the_mean_size": 2.4, "mean_absolute_difference_in_changes_between_members_as_percent_of_their_mean_size": 3.2}, "RPBE against rev-vdW-DF2": {"on_each_member's_sign": {"agree": 1, "disagree": 0, "too_close_to_tell": 1}, "on_each_pair's_order": {"agree": 1, "disagree": 0}, "mean_difference": 0.17, "mean_absolute_difference_as_percent_of_the_mean_size": 82.9, "mean_absolute_difference_in_changes_between_members_as_percent_of_their_mean_size": 6.5}}}, {"quantity": "the barrier, as the rise from the reactants to the highest of them, the top and the products, in eV", "methods_and_checks": ["Plane-wave PAW DFT. rev-vdW-DF2 made the structures and vibrations, from starts that learned potentials proposed, and r²SCAN+rVV10, optB88-vdW and RPBE are single points on those structures. optB88-vdW is close kin to rev-vdW-DF2, so their agreement shows little, and RPBE has no dispersion, so it binds large fragments too weakly. A star marks what is adsorbed. Each fragment is alone in its cell on a clean face, where a film that grows is crowded and rough. Energies are electronic, with no zero-point energy unless they say so. Against 15 barriers of small molecules on Ru, Rh, Ir and NiAl, derived from measurements (three are those of functionals that match molecular beams, one of them RPBE), the mean absolute error was 0.41 eV (46% of the mean size) in rev-vdW-DF2, 0.50 (55%) in r²SCAN+rVV10, 0.35 (39%) in optB88-vdW and 0.16 (18%) in RPBE. On average rev-vdW-DF2 put the 7 from the gas 0.56 eV (77%) too low, the 5 splittings on the surface 0.29 eV (31%) too low and the 3 recombinations 0.28 eV (22%) too high. In rev-vdW-DF2, 29 differences between them of over 0.2 eV (0.87 on average) were 58% off, and 86% had the right sign. So rev-vdW-DF2 missed our pass mark (0.2 eV and 25%, with differences under 50% off and 85% right in sign). RPBE met it. Trends between faces are barely tested. No measured case had a halogen, a precursor or a large ligand, or was on Mo or a silicide. In all 26 whole reactions that were checked against tabulated enthalpies (of metal halides, carbonyls and RuO₄), all four methods put the way from the gaseous precursor to the film too far uphill, by a mean 1.6 to 1.9 eV a molecule (47% to 57% of the mean size). Their spread doesn't show this error, and how it's shared among the steps is unknown."], "members": [{"member": "Al₃Ti(110)", "note": "Further bonds part past its top. Ti(C2H5)I3* has a moment in r²SCAN+rVV10 that differs from rev-vdW-DF2's by over 2 μB, so that energy may include the slab's own magnetism. Ti(C2H4)I3* has a moment in r²SCAN+rVV10 that differs from rev-vdW-DF2's by over 2 μB, so that energy may include the slab's own magnetism. The top has a moment in r²SCAN+rVV10 that differs from rev-vdW-DF2's by over 2 μB, so that energy may include the slab's own magnetism.", "rev-vdW-DF2": 0.9, "r²SCAN+rVV10": 0.88, "optB88-vdW": 0.9, "RPBE": 0.81}, {"member": "γ-TiAl(110)", "note": "Further bonds part past its top. The top has a moment, but r²SCAN+rVV10 would make the whole slab a magnet. So that method ran without spin, and its energy includes rev-vdW-DF2's change with spin, of -0.00 eV. The top has a moment in RPBE that differs from rev-vdW-DF2's by over 2 μB, so that energy may include the slab's own magnetism.", "rev-vdW-DF2": 0.92, "r²SCAN+rVV10": 0.95, "optB88-vdW": 0.94, "RPBE": 0.86}], "agreement": {"margin": 0.05, "all methods but RPBE": {"on_each_member's_sign": {"agree": 2, "disagree": 0}, "on_each_pair's_order": {"agree": 0, "disagree": 0, "too_close_to_tell": 1}}, "all methods": {"on_each_member's_sign": {"agree": 2, "disagree": 0}, "on_each_pair's_order": {"agree": 0, "disagree": 0, "too_close_to_tell": 1}}, "r²SCAN+rVV10 against rev-vdW-DF2": {"on_each_member's_sign": {"agree": 2, "disagree": 0}, "on_each_pair's_order": {"agree": 0, "disagree": 0, "too_close_to_tell": 1}, "mean_difference": 0.005, "mean_absolute_difference_as_percent_of_the_mean_size": 2.7, "mean_absolute_difference_in_changes_between_members_as_percent_of_their_mean_size": null}, "optB88-vdW against rev-vdW-DF2": {"on_each_member's_sign": {"agree": 2, "disagree": 0}, "on_each_pair's_order": {"agree": 0, "disagree": 0, "too_close_to_tell": 1}, "mean_difference": 0.01, "mean_absolute_difference_as_percent_of_the_mean_size": 1.1, "mean_absolute_difference_in_changes_between_members_as_percent_of_their_mean_size": null}, "RPBE against rev-vdW-DF2": {"on_each_member's_sign": {"agree": 2, "disagree": 0}, "on_each_pair's_order": {"agree": 0, "disagree": 0, "too_close_to_tell": 1}, "mean_difference": -0.075, "mean_absolute_difference_as_percent_of_the_mean_size": 8.2, "mean_absolute_difference_in_changes_between_members_as_percent_of_their_mean_size": null}}}]}